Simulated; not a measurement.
{"formula": "LaCoB", "space_group": "P4/nmm", "property": "relaxed structure and formation energy", "method": {"name": "r²SCAN+rVV10", "program": "dft", "known_error": "On layered crystals in our tests, it missed measured formation enthalpies by 0.08 eV per atom and volumes by 1.9% on average. Its competing phases and elements may have used any of our builds. Put on one zero, their energies agreed within 0.13 meV per atom in nine of ten, but about one magnetic run in fifty ended in another state."}, "notes": ["A learned potential took the relaxation's first steps, and DFT finished it. No distortion of lower symmetry was looked for, except any that an order of spins or orbitals brings, so the crystal may be unstable against one.", "The hull is built from a list of measured and predicted phases of these elements, in the same method. Most of those were relaxed by a learned potential and then loosely by DFT, which in a few left the potential's cell as it was.", "In our tests the cohesive energies of 22 transition metals missed by 0.4 eV per atom on average, and a compound carries its elements' errors in proportion.", "The states at the Fermi level are averaged over about 0.1 eV.", "Our list of phases has no other structure of this formula, so none was compared.", "r²SCAN puts the magnetic metals Cr, Fe and Co too low in energy beside many of their compounds, so one that has been made can seem unstable, most of all where that element is among its competing phases. In our tests, the formation energies of CoSb, Co₂P, Zr₂Co, HfCo₂, FeGe, FeSi and Cr₃Si lay about 0.1 to 0.2 eV per atom above measured ones, but those of Pt's alloys with Cr or Fe (CrPt₃, FePt, FePt₃ and Fe₃Pt) lay about as far below."], "caution": "Some of these results are doubtful; see the notes after them.", "structure": {"origin_choice": 2, "cell": {"a": 3.573, "c": 8.345}, "sites": [["La", "2c", 0.25, 0.25, 0.2887], ["Co", "2a", 0.75, 0.25, 0], ["B", "2c", 0.25, 0.25, 0.8926]], "relaxed_in": "r²SCAN+rVV10", "before_relaxation": {"source": "a calculated one, made by putting other elements into a structure from the Materials Project or the Crystallography Open Database and relaxing it with the learned potential PET-OMat", "space_group": "P4/nmm", "origin_choice": 2, "cell": {"a": 3.589, "c": 8.419}, "sites": [["La", "2c", 0.25, 0.25, 0.2867], ["Co", "2a", 0.75, 0.25, 0], ["B", "2c", 0.25, 0.25, 0.8899]]}}, "values": {"formation_energy_eV_per_atom": -0.369, "energy_above_hull_meV_per_atom": 0, "cohesive_energy_eV_per_atom": 5.54, "band_gap_eV": 0.0, "states_at_fermi_level_per_eV_per_atom": 0.51, "unenhanced_sommerfeld_coefficient_mJ_per_K2_per_mol_of_atoms": 1.19, "density_g_per_cm3": 6.51, "volume_Å3_per_atom": 17.75, "magnetic_order": "ferromagnetic", "kind_of_order_is_decided_in_this_method": false, "net_moment_μB_per_formula_unit": 0.4, "dimensions_of_bonding": 2, "is_polar": false, "nearest_neighbours_Å": {"Co–B": 2.0, "La–B": 2.94}, "neighbours": {"La": "4 B at 2.94 Å, 4 Co at 3.00 Å and 4 La at 3.57 Å [1 more B at 3.31 Å]", "Co": "4 B at 2.00 Å, 4 Co at 2.53 Å and 4 La at 3.00 Å [CoB₄ tetrahedron, angles 102 to 127°]", "B": "4 Co at 2.00 Å and 4 La at 2.94 Å [BCo₄La₄ square antiprism]"}, "lowest_mixture_of_other_formulas": [{"formula": "LaCo2B2", "space_group": "I4/mmm", "share_of_atoms": 0.833, "formation_energy_eV_per_atom": -0.441, "structure_is_from": "the Materials Project"}, {"formula": "La", "share_of_atoms": 0.167}], "energy_above_that_mixture_meV_per_atom": -2}, "notes_on_the_results": {"notes": ["A rougher run with slight opposed spins ended close enough in energy to parallel spins that those may not be the lowest, so the kind of order isn't decided.", "The strongest bonds, judged by their lengths, form layers, and the shortest contact between those is La–La at 4.34 Å.", "The formation energy is relative to double hcp La, ferromagnetic fcc Co (lower in r²SCAN+rVV10 than its usual form) and α-rhombohedral B.", "The relaxed crystal is itself among the listed phases, one from OQMD.", "DFT often gives a metal weak moments that the real one lacks, so this one's may not be real."]}, "run_times": {"relaxation_and_ground_state": ["r²SCAN+rVV10 single point, 8 runs (6 atoms): from 9 s (432 k-points, light settings) to 39 s (432 k-points, spin-polarised, light settings) on 4 vCPUs (AMD EPYC), summing to 2.5 min.", "r²SCAN+rVV10 single point, 3 runs (12 atoms, spin-polarised, light settings): from 10 s to 19 s (both of those: 256 k-points) on 16 vCPUs (AMD EPYC), summing to 39 s.", "r²SCAN+rVV10 relaxation (6 atoms, 384 k-points, spin-polarised, 5 steps): 9 s on 16 vCPUs (AMD EPYC).", "r²SCAN+rVV10 relaxation (6 atoms, 384 k-points, 5 steps): 17 s on 4 vCPUs (AMD EPYC).", "r²SCAN+rVV10 single point with band energies (6 atoms, 784 k-points, bands at 205 k-points, spin-polarised): 10 s on 16 vCPUs (AMD EPYC).", "Together these used 26 vCPU-minutes."]}}